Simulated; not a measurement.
{"formula": "Mg7In3", "space_group": "C2/m", "property": "electric field gradients and quadrupole couplings", "method": {"name": "r²SCAN", "program": "dft", "known_error": "In our tests on 74 crystals, 83 quadrupole couplings of various elements lay typically 10% from the measured ones, and within 25% four times in five, though small ones can be far off."}, "notes": ["The gradients are for atoms at rest. Vzz is the tensor's principal value of largest size. A coupling is the size of eQVzz/h, for the isotope's tabulated quadrupole moment Q (Stone, IAEA, INDC(NDS)-0833, 2021). A site's number counts its element's sites in the structure's order.", "Spin–orbit coupling is left out, which can move the gradients at and beside In. In our tests it moved some heavy elements' by next to nothing, and Bi's in Bi₂Se₃ by over half."], "caution": "Some of these results are doubtful; see the notes after them.", "values": {"sites": {"Mg1": {"Vzz_1e21_V_per_m2": -0.18, "asymmetry": 0.59, "isotope": "25Mg", "quadrupole_coupling_size_MHz": 0.852, "highest_NQR_line_MHz": 0.241}, "Mg2": {"Vzz_1e21_V_per_m2": 0.18, "asymmetry": 0.4, "isotope": "25Mg", "quadrupole_coupling_size_MHz": 0.862, "highest_NQR_line_MHz": 0.251}, "Mg3": {"Vzz_1e21_V_per_m2": -0.22, "asymmetry": 0.28, "isotope": "25Mg", "quadrupole_coupling_size_MHz": 1.08, "highest_NQR_line_MHz": 0.318}, "Mg4": {"Vzz_1e21_V_per_m2": 0.05, "asymmetry": 0.94, "isotope": "25Mg", "quadrupole_coupling_size_MHz": 0.238, "highest_NQR_line_MHz": 0.064}, "In1": {"Vzz_1e21_V_per_m2": 1.36, "asymmetry": 0.31, "Vzz_axis": "at 84° to its shortest bond (to Mg)", "isotope": "115In", "quadrupole_coupling_size_MHz": 25.4, "highest_NQR_line_MHz": 4.2}, "In2": {"Vzz_1e21_V_per_m2": -3.36, "asymmetry": 0.98, "isotope": "115In", "quadrupole_coupling_size_MHz": 62.8, "highest_NQR_line_MHz": 9.61}}}, "structure": {"cell": {"a": 16.075, "b": 4.509, "c": 6.316, "beta": 102.42}, "sites": [["Mg", "2a", 0, 0, 0], ["Mg", "4i", 0.2012, 0, 0.6108], ["Mg", "4i", 0.3966, 0, 0.187], ["Mg", "4i", 0.4043, 0, 0.691], ["In", "2c", 0, 0, 0.5], ["In", "4i", 0.1979, 0, 0.1174]], "relaxed_in": "r²SCAN", "starting_structure": "a calculated one from the Alexandria database"}, "ground_state": {"method": "r²SCAN", "program": "dft", "energy_above_hull_meV_per_atom": 9, "magnetic_order": "none"}, "notes_on_the_results": {"notes": ["At In1, a coarser mesh of k-points changes the gradient by 13%.", "By Löwdin's projections, In1's p orbital along the axis of Vzz holds 1.20 electrons, and the two across it 1.21 each on average; In2's p orbital along the axis of Vzz holds 1.22 electrons, and the two across it 1.02 each on average. These counts move charge from anions to cations, so they compare only between sites with like neighbours, and to about 0.03 electron. In our tests such counts followed large changes of a gradient, but not always those of about 10%.", "At Mg1, Mg2, Mg3 and Mg4, a coarser mesh of k-points may change the gradient by up to a quarter, or by 0.04 × 10²¹ V/m² where it is small.", "Where the asymmetry is near 1, Vzz's sign and axis say little."]}, "run_times": {"this_property": ["r²SCAN single point with electric field gradients, 2 runs (10 atoms): 18 s (960 k-points) and 34 s (1,920 k-points) on 16 vCPUs (AMD EPYC).", "r²SCAN single point (10 atoms, 392 k-points): 11 s on 16 vCPUs (AMD EPYC).", "Together these used 17 vCPU-minutes."]}}